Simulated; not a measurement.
{"formula": "C6H6N4O3Pb", "space_group": "P-1", "property": "relaxed structure and formation energy", "method": {"name": "r²SCAN+rVV10", "program": "our DFT code", "known_error": "On molecular and organic crystals with hydrogen in our tests, none with a Hubbard U, it put 14 formation energies 0.1 eV per atom below their measured enthalpies, and made volumes 5% too small, on average. Its competing phases and elements may have used any of our builds. Put on one zero, their energies agreed within 0.13 meV per atom in nine of ten, but about one magnetic run in fifty ended in another state."}, "notes": ["The values with spin–orbit coupling rest on a further run, with no atom moved. All the others leave it out. In our tests on six compounds, our DFT code and VASP differed by 0.01 eV per atom on average in the coupling's effect on the formation energy.", "The hull is built from a list of measured and predicted phases of these elements, in the same method. Most of those were relaxed by a learned potential and then loosely by DFT, which in a few left the potential's cell as it was.", "Without spin–orbit coupling, which lowers free atoms of Tl, Pb, Bi and Po, the cohesive energy is too high.", "The formation energy leaves out zero-point energy, which matters with so much hydrogen.", "An organic compound can lie far above the hull and still keep, since its bonds change only over high barriers.", "The groups are judged by their atoms' distances, and leave out bonds to metals.", "A label such as C1 counts that element's sites, in the structure's order.", "The formation energy is relative to fcc Pb, graphite, O₂ molecules, N₂ molecules and H₂ molecules.", "Our list of phases has no other structure of this formula, so none was compared.", "r²SCAN makes azides too stable beside N₂. In our tests without dispersion, 11 metal azides all came out below their measured formation enthalpies (Gray and Waddington, 1956, Proc. R. Soc. Lond. A 235, 106), by 0.5 to 1.1 eV for each N₃ group. So an azide can seem stable though the real one would release energy by giving off N₂.", "The gap in r²SCAN+rVV10 is typically 20 to 30% too narrow, by our tests."], "structure": {"cell": {"a": 6.864, "b": 7.92, "c": 8.559, "alpha": 87.19, "beta": 70.17, "gamma": 69.75}, "sites": [["Pb", "2i", 0.0627, 0.4114, 0.2236], ["C", "2i", 0.1636, 0.9075, 0.6363], ["C", "2i", 0.1626, 0.2216, 0.6051], ["C", "2i", 0.2291, 0.0339, 0.5339], ["C", "2i", 0.3257, 0.6893, 0.4183], ["C", "2i", 0.3478, 0.9822, 0.3655], ["C", "2i", 0.3972, 0.807, 0.3069], ["O", "2i", 0.0701, 0.2532, 0.7622], ["O", "2i", 0.1926, 0.343, 0.51], ["O", "2i", 0.2069, 0.1053, 0.017], ["N", "2i", 0.2088, 0.7389, 0.58], ["N", "2i", 0.21, 0.5351, 0.9174], ["N", "2i", 0.3157, 0.6284, 0.9093], ["N", "2i", 0.4226, 0.7165, 0.9025], ["H", "2i", 0.0662, 0.9442, 0.7672], ["H", "2i", 0.1612, 0.1453, 0.9207], ["H", "2i", 0.2842, 0.9754, -0.0049], ["H", "2i", 0.3615, 0.5504, 0.379], ["H", "2i", 0.4036, 0.0774, 0.283], ["H", "2i", 0.4917, 0.7609, 0.1775]], "relaxed_in": "r²SCAN+rVV10", "before_relaxation": {"source": "a measured one from the Crystallography Open Database", "space_group": "P-1", "cell": {"a": 6.998, "b": 7.923, "c": 8.61, "alpha": 87.06, "beta": 70.43, "gamma": 70.35}, "sites": [["Pb", "2i", 0.0543, 0.4181, 0.2228], ["C", "2i", 0.158, 0.912, 0.635], ["C", "2i", 0.161, 0.217, 0.604], ["C", "2i", 0.225, 0.032, 0.535], ["C", "2i", 0.325, 0.696, 0.421], ["C", "2i", 0.341, 0.984, 0.373], ["C", "2i", 0.393, 0.807, 0.315], ["O", "2i", 0.067, 0.262, 0.757], ["O", "2i", 0.188, 0.347, 0.5131], ["O", "2i", 0.208, 0.1, 0.018], ["N", "2i", 0.203, 0.74, 0.584], ["N", "2i", 0.208, 0.529, 0.918], ["N", "2i", 0.311, 0.624, 0.907], ["N", "2i", 0.427, 0.705, 0.898], ["H", "2i", 0.0739, 0.9497, 0.7477], ["H", "2i", 0.2241, 0.1298, 0.9036], ["H", "2i", 0.2574, 0.9916, 0.0401], ["H", "2i", 0.3647, 0.575, 0.3803], ["H", "2i", 0.3864, 0.0689, 0.3006], ["H", "2i", 0.4742, 0.7675, 0.2023]]}}, "values": {"formation_energy_eV_per_atom": -0.31, "energy_above_hull_meV_per_atom": 235, "cohesive_energy_eV_per_atom": 4.87, "band_gap_eV": 2.73, "gap_is_direct": false, "least_direct_gap_eV": 2.81, "density_g_per_cm3": 3.16, "volume_Å3_per_atom": 10.23, "magnetic_order": "none", "formation_energy_with_spin_orbit_eV_per_atom": -0.294, "band_gap_with_spin_orbit_eV": 2.72, "least_direct_gap_with_spin_orbit_eV": 2.79, "covalent_groups_of_non_metals_per_formula_unit": {"C6H4NO2": 1, "H2O": 1, "N3": 1}, "dimensions_of_bonding": 1, "is_polar": false, "nearest_neighbours_Å": {"O–H": 0.97, "C–H": 1.08, "N–N": 1.16, "C–O": 1.26, "C–N": 1.34, "C–C": 1.39, "Pb–N": 2.46}, "neighbours": {"Pb": "3 N (1 at 2.46, 1 at 2.63 and 1 at 2.74 Å) and 4 O at 2.49 to 2.85 Å [1 more N at 3.12 Å]", "C1 and C4": "1 H at 1.08 to 1.09 Å, 1 N at 1.34 Å and 1 C at 1.39 Å (N–C–C 123°)", "C2": "2 O at 1.26 and 1.27 Å (122° apart) and 1 C at 1.49 Å", "C3": "3 C (2 at 1.39 and 1 at 1.49 Å)", "C5 and C6": "1 H at 1.08 to 1.09 Å and 2 C at 1.39 Å (C–C–C 119°)", "O1": "1 C at 1.27 Å and 1 Pb at 2.49 Å (C–O–Pb 99°)", "O2": "1 C at 1.26 Å and 2 Pb at 2.72 and 2.85 Å", "O3": "2 H at 0.97 and 0.98 Å (106° apart) and 1 Pb at 2.75 Å", "N1": "2 C at 1.34 Å (118° apart) and 1 Pb at 2.63 Å", "N2": "1 N at 1.19 Å and 2 Pb at 2.46 and 2.74 Å", "N3": "2 N at 1.16 and 1.19 Å (178° apart)", "N4": "1 N at 1.16 Å", "H1, H4, H5 and H6": "1 C at 1.08 to 1.09 Å", "H2": "1 O at 0.98 Å, facing 1 O at 1.75 Å (O–H···O 170°)", "H3": "1 O at 0.97 Å, facing 1 N at 2.01 Å (O–H···N 167°)"}, "shortest_distances_of_other_pairs_Å": {"Pb–C": 2.96}, "lowest_mixture_of_other_formulas": [{"formula": "C3H6N6", "space_group": "P2_1/c", "share_of_atoms": 0.375, "formation_energy_eV_per_atom": -0.23}, {"formula": "NH4CH2O2N", "space_group": "Ibam", "share_of_atoms": 0.275, "formation_energy_eV_per_atom": -0.731, "structure_is_from": "the Materials Project"}, {"formula": "Pb2O(CO3)", "space_group": "P2_12_12_1", "share_of_atoms": 0.175, "formation_energy_eV_per_atom": -1.475, "structure_is_from": "the Materials Project"}, {"formula": "C", "share_of_atoms": 0.175}], "energy_above_that_mixture_meV_per_atom": 235}, "measured": ["Measured at 150 K: a = 6.998 Å, b = 7.923 Å, c = 8.610 Å, α = 87.06°, β = 70.43° and γ = 70.35° (Sadeghzadeh and Morsali, CrystEngComm, 2010; COD 7212000). The relaxed volume is 3.1% smaller. In the measured cell, the relaxed fractional coordinates put every atom but H within 0.10 Å of its measured place, and every H within 0.40 Å. A measured place of H is often rough, above all where it was found with X-rays, which hardly see H and put it too near the atom that it is bonded to. One C atom's 3 nearest C in the measured crystal lie at a mean of 1.39 Å, and in the relaxed one the same atoms lie at a mean of 1.42 Å. Either the calculation or the measurement may be at fault, since published coordinates are often much less sure than the cell.", "Measured: volume 10.57 Å³/atom (150 K, diffraction)."], "notes_on_the_results": {"notes": ["DFT reaches this structure both by itself and after a learned potential has taken the relaxation's first steps. No distortion of lower symmetry was looked for, except any that an order of spins or orbitals brings, so the crystal may be unstable against one.", "Through its 4 O and 3 N, Pb shares edges with 2 Pb. That count leaves out C.", "The strongest bonds, judged by their lengths, form chains, and the shortest contact between those is N–H at 2.47 Å. Between atoms other than H it is Pb–O at 2.85 Å.", "The relaxed crystal is itself among the listed phases, and the Materials Project or the COD lists a sample in its space group.", "No moments survive from a start with parallel spins.", "The band gap is indirect, from a point near k = (0.01, −0.31, 0.16) to the zone-boundary point k = (0.5, 0.5, 0.5). The least direct gap lies at a point near k = (0.41, 0.33, 0). Here k is in the reciprocal axes of the conventional cell."]}, "run_times": {"relaxation_and_ground_state": ["The learned potential PET-MAD, first guess at the structure, which DFT may not use (40 atoms): 21 s on 4 vCPUs (Intel Xeon).", "Our DFT code, r²SCAN+rVV10 single point, 3 runs (40 atoms): from 7 s (18 k-points) to 19 s (24 k-points, spin-polarised) on 16 vCPUs (AMD EPYC), summing to 38 s.", "Our DFT code, r²SCAN+rVV10 relaxation, 3 runs (40 atoms): from 18 s (18 k-points, 12 steps) to 35 s (24 k-points, 15 steps) on 16 vCPUs (AMD EPYC), summing to 79 s.", "Our DFT code, r²SCAN+rVV10 single point with band energies, 3 runs (40 atoms, 36 k-points): from 12 s (bands at 30 k-points) to 29 s (bands at 67 k-points) on 16 vCPUs (AMD EPYC), summing to 61 s.", "Our DFT code, r²SCAN+rVV10+SOC single point with band energies (40 atoms, 18 k-points, bands at 13 k-points): 26 s on 16 vCPUs (AMD EPYC).", "Together these used 56 vCPU-minutes."]}}